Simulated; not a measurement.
{"formula": "Li4Co3OF11", "space_group": "P1", "property": "band gap", "method": {"name": "HSE06, without phonons or spin–orbit coupling", "program": "dft", "known_error": "In our tests on 44 magnetic insulators of 3d metals, HSE06 missed the measured gap, mostly an edge of absorption, by 0.7 eV on average, and was usually too wide."}, "notes": ["HSE06's band edges were sought on its k-mesh, at points where the ground state's bands lie at or near their edges, and where its own levels pointed to a narrower gap. So a place that symmetry doesn't fix is usually taken from those bands, and is only rough.", "Excitations within a partly filled d shell can absorb light far below this gap.", "Coordinates of k are in the reciprocal axes of the conventional cell.", "The remaining notes are on the crystal's structure and ground state.", "r²SCAN+U can choose the wrong magnetic order, or give one to a crystal that really has none."], "caution": "The crystal's structure or ground state is in some doubt; see the notes after the results.", "values": {"band_gap_eV": 3.35, "gap_type": "direct", "valence_top_at": "near k = (0.23, 0.5, −0.43)", "conduction_bottom_at": "near k = (0.23, 0.5, −0.43)", "least_direct_gap_eV": 3.35, "sizes_of_the_largest_moments_within_atomic_spheres_μB": {"Co": 3.14, "O": 0.19, "F": 0.13}}, "structure": {"cell": {"a": 5.585, "b": 5.829, "c": 6.222, "alpha": 99.89, "beta": 100.79, "gamma": 96.98}, "sites": [["Li", "1a", 0, 0, 0], ["Li", "1a", 0.1911, 0.2604, 0.5943], ["Li", "1a", 0.4741, 0.8108, 0.7776], ["Li", "1a", 0.7163, 0.2957, 0.8249], ["Co", "1a", 0.2835, 0.5203, 0.1035], ["Co", "1a", 0.566, 0.0396, 0.3096], ["Co", "1a", 0.8685, 0.6689, 0.4604], ["O", "1a", 0.5608, 0.7133, 0.3127], ["F", "1a", 0.0551, 0.2703, 0.8576], ["F", "1a", 0.1813, 0.6098, 0.5802], ["F", "1a", 0.272, 0.8374, 0.0252], ["F", "1a", 0.3021, 0.2453, 0.2494], ["F", "1a", 0.4574, 0.0644, 0.6012], ["F", "1a", 0.4859, 0.4808, 0.8968], ["F", "1a", 0.6883, 0.0845, 0.0483], ["F", "1a", 0.7433, 0.3468, 0.4766], ["F", "1a", 0.8067, 0.7714, 0.7498], ["F", "1a", 0.9471, 0.9925, 0.422], ["F", "1a", 0.977, 0.5585, 0.1742]], "relaxed_in": "r²SCAN+U (U = 2.3 eV on Co)", "starting_structure": "a calculated one from the Alexandria database"}, "ground_state": {"method": "r²SCAN+U", "program": "dft", "energy_above_hull_meV_per_atom": 78, "band_gap_eV": 1.94, "magnetic_order": "ferrimagnetic", "kind_of_order_is_decided_in_this_method": false}, "notes_on_the_results": {"notes": ["Both edges belong to the minority spin.", "The valence bands are as high at a point near k = (0.25, 0, −0.25), to within 0.01 eV.", "The conduction bands are as low at the zone-boundary point k = (0, 0.5, −0.5), to within 0.01 eV.", "The remaining notes are on the crystal's structure and ground state.", "The magnetic order is undecided, since the lowest states are too close to rank with confidence."]}, "run_times": {"this_property": ["HSE06 single point with band energies (19 atoms, 48 k-points, bands at 7 k-points, spin-polarised): 56 s on 16 vCPUs (AMD EPYC)."]}}